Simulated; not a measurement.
{"formula": "Au8Ga2Sn", "space_group": "C2/m", "property": "Mössbauer parameters", "of": {"nucleus": "197Au"}, "method": {"name": "r²SCAN", "program": "dft", "known_error": "Those of linear gold(I) were 11 to 38% too small, and those of square-planar gold(III) up to 1.9 mm/s off, most of all where the measured one is near zero."}, "notes": ["Spin–orbit coupling is left out, which can move the gradients at and beside Au and Sn. In our tests it moved some heavy elements' by next to nothing, and Bi's in Bi₂Se₃ by over half."], "caution": "Some of these results are doubtful; see the notes after them.", "values": {"sites": {"Au1": {"isomer_shift_mm_per_s": null, "quadrupole_splitting_mm_per_s": -1.46, "Vzz_1e21_V_per_m2": -13.8, "asymmetry": 0.04, "Vzz_axis": "towards a neighbouring Au"}, "Au2": {"isomer_shift_mm_per_s": null, "quadrupole_splitting_mm_per_s": -2.83, "Vzz_1e21_V_per_m2": -26.5, "asymmetry": 0.2, "Vzz_axis": "towards a neighbouring Au"}, "Au3": {"isomer_shift_mm_per_s": null, "quadrupole_splitting_mm_per_s": -1.44, "Vzz_1e21_V_per_m2": -13.5, "asymmetry": 0.19, "Vzz_axis": "at 50° to its shortest bond (to Ga)"}, "Au4": {"isomer_shift_mm_per_s": null, "quadrupole_splitting_mm_per_s": -0.75, "Vzz_1e21_V_per_m2": -7.04, "asymmetry": 0.17, "Vzz_axis": "at 49° to its shortest bond (to Ga)"}}}, "structure": {"cell": {"a": 17.792, "b": 3.626, "c": 6.766, "beta": 77.03}, "sites": [["Au", "4i", 0.0665, 0, 0.3452], ["Au", "4i", 0.1692, 0, 0.9774], ["Au", "4i", 0.3096, 0, 0.6869], ["Au", "4i", 0.44, 0, 0.3188], ["Ga", "4i", 0.2967, 0, 0.3083], ["Sn", "2a", 0, 0, 0]], "relaxed_in": "r²SCAN", "starting_structure": "a calculated one from the Alexandria database"}, "ground_state": {"method": "r²SCAN", "program": "dft", "energy_above_hull_meV_per_atom": 34, "magnetic_order": "none"}, "notes_on_the_results": {"notes": ["The parameters are for atoms at rest. Velocities are for the γ ray of 77.3 keV. The splitting has the sign of eQVzz, for the ground level's tabulated quadrupole moment Q of +547 mb (Stone, IAEA, INDC(NDS)-0833, 2021). A site's number counts its element's sites in the structure's order.", "At Au1 the isomer shift comes out as +0.99 mm/s.", "At Au2 the isomer shift comes out as +2.41 mm/s.", "At Au3 the isomer shift comes out as +2.13 mm/s.", "At Au4 the isomer shift comes out as +1.93 mm/s.", "At Au4, a coarser mesh of k-points changes the quadrupole splitting by 0.05 mm/s.", "By Löwdin's projections in the DFT code, Au1's d orbitals hold 9.73 electrons, and dxy + dx²−y² − (dxz + dyz)/2 − dz² is +0.03, with z along the axis of Vzz; Au2's d orbitals hold 9.69 electrons, and dxy + dx²−y² − (dxz + dyz)/2 − dz² is +0.05, with z along the axis of Vzz; Au3's d orbitals hold 9.64 electrons, and dxy + dx²−y² − (dxz + dyz)/2 − dz² is +0.01, with z along the axis of Vzz. These counts move charge from anions to cations, so they compare only between sites with like neighbours, and to about 0.03 electron. A positive imbalance makes Vzz more positive, but uneven p orbitals, which aren't counted, often outweigh it.", "The isomer shift is against a source in Pt, from the density at the nucleus by a straight line that is fitted to the measured shifts of 12 sites. It misses those by nearly a fifth of their range, so the shift isn't given as a value.", "The remaining notes are on the crystal's structure and ground state.", "The crystal's relaxation moved far from the starting structure."]}, "run_times": {"this_property": ["r²SCAN single point with electric field gradients (11 atoms, 864 k-points): 34 s on 16 vCPUs (Intel Xeon).", "r²SCAN single point with electric field gradients on a coarser k-mesh as a check (11 atoms, 450 k-points): 84 s on 4 vCPUs (Intel Xeon).", "r²SCAN single point (11 atoms, 450 k-points): 20 s on 16 vCPUs (AMD EPYC).", "Together these used 20 vCPU-minutes."]}}